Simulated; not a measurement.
{"formula": "FeGeOSe", "space_group": "Pca2_1", "property": "orbital make-up of the electronic states", "method": {"name": "r²SCAN, with Löwdin's projections of the states", "program": "our DFT code", "known_error": "In our tests on 61 crystals, our DFT code and VASP agreed within 0.05 eV on a centre and 1 point on a share nine times in ten, but another choice of orbitals often changes a share by 10 to 60% of itself, and typically moves a centre by 0.1 eV, or by 0.3 for an early metal's d and 0.7 for a metal's p."}, "notes": ["Our DFT code projects the states on free atoms' orbitals, made orthogonal by Löwdin's method, and our own script averages over energy, so counts and shares are approximate.", "A shell's centre is the mean energy of the middle 80% of its filled states, over all its element's atoms, and its marks are the means around their 10% and 90% points. Its count includes its share of the bonds, so a formally empty shell has one too.", "What a shell has below the lowest energy that is counted, as in the 2s bands of N, O and F, is left out, so its count can be short.", "Energies are from the valence-band top, and states are counted down to −12 eV, or −17 for Ge 4s. A shell may have gaps between its marks, so its centre is a mean and needn't be a level. Weight in a distant band can pull a mark far out, and the centre too.", "The shares of the highest filled and the lowest empty state are means over any states that are degenerate with them. Those within 0.3 eV can differ, since a flatter band nearby can outweigh that state.", "The rest of the states lies in shells that aren't named, such as most elements' outer s, or in no orbital, as between the atoms. Most metals' empty p shells aren't projected on, so their neighbours' counts and shares take in part of that weight.", "These states are calculated without spin–orbit coupling, which would split Se 4p.", "The remaining notes are on the crystal's structure and ground state.", "r²SCAN can choose the wrong magnetic order, or give one to a crystal that really has none."], "caution": "The crystal's structure or ground state is in some doubt; see the notes after the results.", "values": {"filled_shells": {"Fe 3d": {"electrons_per_atom": 6.4, "centre_eV": -3.06, "lower_mark_eV": -5.3, "upper_mark_eV": -0.4}, "Ge 4s": {"electrons_per_atom": 1.6, "centre_eV": -6.38, "lower_mark_eV": -10.3, "upper_mark_eV": -1.5}, "Ge 4p": {"electrons_per_atom": 1.4, "centre_eV": -4.09, "lower_mark_eV": -7.0, "upper_mark_eV": -1.3}, "O 2p": {"electrons_per_atom": 5.0, "centre_eV": -5.31, "lower_mark_eV": -8.9, "upper_mark_eV": -2.4}, "Se 4p": {"electrons_per_atom": 4.8, "centre_eV": -3.54, "lower_mark_eV": -5.7, "upper_mark_eV": -1.3}}, "shares_within_0.3_eV_of_the_valence_band_top_percent": {"Fe 3d": 87, "Se 4p": 6, "Ge 4p": 3, "O 2p": 1, "Ge 4s": 1, "the rest": 3}, "shares_within_0.3_eV_of_the_conduction_band_bottom_percent": {"Fe 3d": 72, "Ge 4p": 12, "Se 4p": 5, "O 2p": 3, "the rest": 8}, "shares_of_the_highest_filled_state_percent": {"Fe 3d": 88, "Se 4p": 7, "Ge 4p": 2, "O 2p": 1, "Ge 4s": 1, "the rest": 1}, "shares_of_the_lowest_empty_state_percent": {"Fe 3d": 60, "Ge 4p": 25, "Se 4p": 4, "O 2p": 3, "Ge 4s": 1, "the rest": 8}}, "structure": {"cell": {"a": 8.091, "b": 7.036, "c": 5.373}, "sites": [["Fe", "4a", 0.0876, 0.1496, 0], ["Ge", "4a", 0.1088, 0.6089, 0.1415], ["O", "4a", 0.0233, 0.4112, 0.9421], ["Se", "4a", 0.0978, 0.1329, 0.4741]], "relaxed_in": "r²SCAN", "starting_structure": "a calculated one from the Open Quantum Materials Database"}, "ground_state": {"method": "r²SCAN", "program": "our DFT code", "energy_above_hull_meV_per_atom": 215, "magnetic_order": "antiferromagnetic"}, "notes_on_the_results": {"notes": ["The remaining notes are on the crystal's structure and ground state.", "In its magnetic order, a distortion shifts atoms by up to 0.02 Å, which is averaged out in the structure that is given.", "Without a U, the gap in r²SCAN of a compound with moments on an open d shell can be several times too narrow."]}, "run_times": {"this_property": ["Our DFT code, r²SCAN single point with density of states (32 atoms, 4×4×4 k-mesh, 7×7×7 k-mesh for the density of states, spin-polarised): 16 min on 16 vCPUs (AMD EPYC)."]}}